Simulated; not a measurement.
{"formula": "La5SiBi2", "space_group": "Pnma", "property": "relaxed structure and formation energy", "method": {"name": "r²SCAN+rVV10", "program": "our DFT code", "known_error": "On compounds with a large volume per atom in our tests, it missed measured formation enthalpies by 0.06 eV per atom and volumes by 1.7% on average. Its competing phases and elements may have used any of our builds. Put on one zero, their energies agreed within 0.13 meV per atom in nine of ten, but about one magnetic run in fifty ended in another state."}, "notes": ["A learned potential took the relaxation's first steps, and DFT finished it. No distortion of lower symmetry was looked for, except any that an order of spins or orbitals brings, so the crystal may be unstable against one.", "The values with spin–orbit coupling rest on a further run, with no atom moved and the spins started along c. All the others leave it out. In our tests on six compounds, our DFT code and VASP differed by 0.01 eV per atom on average in the coupling's effect on the formation energy.", "The hull is built from a list of measured and predicted phases of these elements, in the same method. Most of those were relaxed by a learned potential and then loosely by DFT, which in a few left the potential's cell as it was.", "Without spin–orbit coupling, which lowers free atoms of Tl, Pb, Bi and Po, the cohesive energy is too high.", "The states at the Fermi level are averaged over about 0.1 eV.", "A label such as La1 counts that element's sites, in the structure's order.", "The formation energy is relative to double hcp La, diamond Si and rhombohedral Bi.", "Our list of phases has no other structure of this formula, so none was compared.", "r²SCAN+rVV10 can give a metal moments that are too large, or that the real one lacks, and can choose the wrong order."], "caution": "Some of these results are doubtful; see the notes after them.", "values": {"formation_energy_eV_per_atom": -0.944, "energy_above_hull_meV_per_atom": 0, "cohesive_energy_eV_per_atom": 4.83, "band_gap_eV": 0.0, "states_at_fermi_level_per_eV_per_atom": 0.64, "unenhanced_sommerfeld_coefficient_mJ_per_K2_per_mol_of_atoms": 1.51, "density_g_per_cm3": 7.26, "volume_Å3_per_atom": 32.61, "magnetic_order": "antiferromagnetic", "kind_of_order_is_decided_in_this_method": false, "net_moment_μB_per_formula_unit": 0.0, "formation_energy_with_spin_orbit_eV_per_atom": -0.931, "band_gap_with_spin_orbit_eV": 0.0, "states_at_fermi_level_with_spin_orbit_per_eV_per_atom": 0.64, "dimensions_of_bonding": 3, "is_polar": false, "nearest_neighbours_Å": {"La–Si": 3.0, "La–Bi": 3.37}, "neighbours": {"La1": "1 Si at 3.16 Å, 4 Bi at 3.37 Å and 7 La at 3.64 to 4.06 Å", "La2": "1 Si at 3.00 Å, 4 Bi (2 at 3.42 and 2 at 3.43 Å) and 7 La at 3.92 to 4.27 Å", "La3": "1 Si at 3.02 Å, 4 Bi (2 at 3.38 and 2 at 3.41 Å) and 4 La (1 at 3.74, 1 at 3.83 and 2 at 3.97 Å)", "La4": "2 Si at 3.02 and 3.22 Å, 3 Bi (1 at 3.53, 1 at 3.64 and 1 at 3.66 Å) and 7 La at 3.58 to 3.97 Å", "Si": "7 La at 3.00 to 3.22 Å", "Bi": "9 La at 3.37 to 3.66 Å"}, "lowest_mixture_of_other_formulas": [{"formula": "La5Si2Bi", "space_group": "I4/mcm", "share_of_atoms": 0.5, "formation_energy_eV_per_atom": -0.806, "structure_is_from": "Alexandria"}, {"formula": "La2Bi", "space_group": "I4/mmm", "share_of_atoms": 0.375, "formation_energy_eV_per_atom": -0.93, "structure_is_from": "the Materials Project"}, {"formula": "LaBi", "space_group": "Fm-3m", "share_of_atoms": 0.125, "formation_energy_eV_per_atom": -1.305, "structure_is_from": "the Materials Project"}], "energy_above_that_mixture_meV_per_atom": -29}, "structure": {"cell": {"a": 12.775, "b": 9.682, "c": 8.436}, "sites": [["La", "4c", 0.0004, 0.25, 0.0359], ["La", "4c", 0.2035, 0.25, 0.6342], ["La", "4c", 0.2894, 0.25, 0.1568], ["La", "8d", 0.0601, 0.5473, 0.3163], ["Si", "4c", 0.022, 0.25, 0.4086], ["Bi", "8d", 0.1749, 0.0075, 0.927]], "relaxed_in": "r²SCAN+rVV10", "before_relaxation": {"source": "a guess, made by putting other elements into another crystal's structure, and relaxing or resizing it with learned potentials", "space_group": "Pnma", "cell": {"a": 12.919, "b": 9.551, "c": 8.44}, "sites": [["La", "4c", 0.0016, 0.25, 0.0448], ["La", "4c", 0.2022, 0.25, 0.6327], ["La", "4c", 0.2888, 0.25, 0.1535], ["La", "8d", 0.0621, 0.5402, 0.3072], ["Si", "4c", 0.0124, 0.25, 0.4297], ["Bi", "8d", 0.1752, 0.0073, 0.9237]]}}, "notes_on_the_results": {"notes": ["The relaxed crystal is itself among the listed phases, one built by analogy with a form of La₅IrBi₂.", "The magnetic order is undecided, since the lowest states are too close to rank with confidence."]}, "run_times": {"relaxation_and_ground_state": ["The learned potential PET-MAD, first guess at the structure, which DFT may not use (32 atoms): 16 s on 4 vCPUs (Intel Xeon).", "Our DFT code, r²SCAN+rVV10 single point, 59 runs: from 31 s (32 atoms, 36 k-points, light settings) to 14 min (32 atoms, 36 k-points, spin-polarised, light settings) on 16 vCPUs, summing to 3.7 h.", "Our DFT code, r²SCAN+rVV10 relaxation, 3 runs (32 atoms, spin-polarised): from 3.0 min (54 k-points, 4 steps) to 7.0 min (54 k-points, 5 steps) on 16 vCPUs (Intel Xeon), summing to 14 min.", "Our DFT code, r²SCAN+rVV10 single point with band energies (32 atoms, 90 k-points, bands at 96 k-points, spin-polarised): 9.0 min on 16 vCPUs (Intel Xeon).", "Our DFT code, r²SCAN+rVV10 single point with density of states (32 atoms, 24 k-points, 192-point k-mesh for the density of states, spin-polarised): 2.8 min on 16 vCPUs (Intel Xeon).", "Our DFT code, r²SCAN+rVV10+SOC single point with density of states (32 atoms, 24 k-points, 192-point k-mesh for the density of states): 19 min on 16 vCPUs (Intel Xeon).", "Together these used 71 vCPU-hours."]}}